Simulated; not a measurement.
{"formula": "Nb5Rh6Cu", "space_group": "Immm", "property": "orbital make-up of the electronic states", "method": {"name": "r²SCAN, with Löwdin's projections of the states", "program": "our DFT code", "known_error": "In our tests on 61 crystals, our DFT code and VASP agreed within 0.05 eV on a centre and 1 point on a share nine times in ten, but another choice of orbitals often changes a share by 10 to 60% of itself, and typically moves a centre by 0.1 eV, or by 0.3 for an early metal's d and 0.7 for a metal's p."}, "notes": ["Our DFT code projects the states on free atoms' orbitals, made orthogonal by Löwdin's method, and our own script averages over energy, so counts and shares are approximate.", "A shell's centre is the mean energy of the middle 80% of its filled states, over all its element's atoms, and its marks are the means around their 10% and 90% points. Its count includes its share of the bonds, so a formally empty shell has one too.", "Energies are from the Fermi level, and states are counted down to −12 eV, or −17 for Nb 4d. A shell may have gaps between its marks, so its centre is a mean and needn't be a level. Weight in a distant band can pull a mark far out, and the centre too.", "Densities of states are of both spins, and are converged to about 5%, except beside narrow peaks and in dips. Those at the Fermi level are averaged over about 0.1 eV, so beside a steep edge they take in its tail.", "The rest of the states lies in shells that aren't named, such as most elements' outer s, or in no orbital, as between the atoms. Most metals' empty p shells aren't projected on, so their neighbours' counts and shares take in part of that weight."], "structure": {"cell": {"a": 4.079, "b": 7.393, "c": 12.065}, "sites": [["Nb", "2a", 0, 0, 0], ["Nb", "4i", 0, 0, 0.3294], ["Nb", "4j", 0.5, 0, 0.1496], ["Rh", "4h", 0, 0.228, 0.5], ["Rh", "8l", 0, 0.2619, 0.1671], ["Cu", "2d", 0.5, 0, 0.5]], "relaxed_in": "r²SCAN", "starting_structure": "a calculated one from the Alexandria database"}, "values": {"filled_shells": {"Nb 4d": {"electrons_per_atom": 4.1, "centre_eV": -2.73, "lower_mark_eV": -5.0, "upper_mark_eV": -0.5}, "Rh 4d": {"electrons_per_atom": 8.2, "centre_eV": -3.08, "lower_mark_eV": -4.8, "upper_mark_eV": -1.2}, "Cu 3d": {"electrons_per_atom": 9.7, "centre_eV": -2.77, "lower_mark_eV": -4.3, "upper_mark_eV": -1.4}}, "states_at_the_fermi_level_per_eV_per_atom": 0.65, "mean_states_per_eV_per_atom_in_ranges_from_the_fermi_level": {"−1.5 to 0 eV": 0.91, "−0.3 to 0 eV": 0.6, "0 to 0.3 eV": 0.56, "0 to 1.5 eV": 0.79}, "shares_at_the_fermi_level_percent": {"Nb 4d": 51, "Rh 4d": 33, "Cu 3d": 3, "the rest": 12}, "states_at_the_fermi_level_per_eV_per_atom_of_its_element": {"Nb 4d": 0.8, "Rh 4d": 0.44, "Cu 3d": 0.22}}, "ground_state": {"method": "r²SCAN", "program": "our DFT code", "energy_above_hull_meV_per_atom": 7, "magnetic_order": "none"}, "notes_on_the_results": {"notes": ["Within 1.5 eV of the Fermi level the density of states, per eV and atom and averaged over about 0.1 eV, is highest (1.27) at the lower end of that range. Within 1.5 eV of the Fermi level it is lowest (0.52) at +0.20 eV."]}, "run_times": {"this_property": ["Our DFT code, r²SCAN single point with density of states (12 atoms, 10×10×10 k-mesh, 18×18×18 k-mesh for the density of states): 90 s on 16 vCPUs (AMD EPYC)."]}}